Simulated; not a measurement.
{"formula": "FeTeSe", "space_group": "Pmn2_1", "property": "electric field gradients and quadrupole couplings", "method": {"name": "r²SCAN", "program": "dft", "known_error": "In our tests on 74 crystals, none a known magnet or with a U, 83 quadrupole couplings lay typically 10% from the measured ones, but small ones can be far off, and in four salts with nearly degenerate d orbitals Fe's Mössbauer splittings were mostly 1.6 to 3 times too large."}, "notes": ["The gradients are for atoms at rest. Vzz is the tensor's principal value of largest size.", "Spin–orbit coupling is left out, which can move the gradients at and beside Te. In our tests it moved some heavy elements' by next to nothing, and Bi's in Bi₂Se₃ by over half.", "The gradients are those of the magnetic state, whose order, uneven filling of the orbitals or slight distortion can give a site a gradient or an asymmetry that the structure's symmetry forbids. Where it makes a site's atoms differ, the largest is given.", "The remaining notes are on the crystal's structure and ground state.", "Without a U, r²SCAN can turn an insulating sulfide or selenide with moments into a metal, as r²SCAN did GaV₄S₈ in our tests, though most such metals had no gap in HSE06 either.", "r²SCAN can give a metal moments that are too large, or that the real one lacks, and can choose the wrong order."], "caution": "Some of these results are doubtful; see the notes after them.", "structure": {"cell": {"a": 3.887, "b": 6.415, "c": 5.379}, "sites": [["Fe", "2a", 0, 0.2335, 0], ["Te", "2a", 0, 0.6256, 0.1841], ["Se", "2a", 0, 0.8793, 0.7942]], "relaxed_in": "r²SCAN", "starting_structure": "a calculated one from the Open Quantum Materials Database"}, "values": {"sites": {"Fe": {"Vzz_1e21_V_per_m2": 9.98, "asymmetry": 0.94, "Vzz_axis": "along a"}, "Te": {"Vzz_1e21_V_per_m2": 58.2, "asymmetry": 0.06}, "Se": {"Vzz_1e21_V_per_m2": 31.0, "asymmetry": 0.18}}}, "ground_state": {"method": "r²SCAN", "program": "dft", "energy_above_hull_meV_per_atom": 111, "magnetic_order": "antiferromagnetic"}, "notes_on_the_results": {"notes": ["By Löwdin's projections, Fe's d orbitals hold 6.55 electrons, and dxy + dx²−y² − (dxz + dyz)/2 − dz² is +0.46, with z along the axis of Vzz. These counts move charge from anions to cations, so they compare only between sites with like neighbours, and to about 0.03 electron. A positive imbalance makes Vzz more positive, but uneven p orbitals, which aren't counted, often outweigh it.", "At Te and Se, a coarser mesh of k-points may change the gradient by up to a quarter, or by 0.04 × 10²¹ V/m² where it is small.", "Where the asymmetry is near 1, Vzz's sign and axis say little."]}, "run_times": {"this_property": ["r²SCAN single point with electric field gradients, 2 runs (6 atoms, spin-polarised): 2.5 min (1,344 k-points) and 6.9 min (2,970 k-points) on 16 vCPUs (Intel Xeon).", "r²SCAN single point (6 atoms, 672 k-points, spin-polarised): 1.8 min on 16 vCPUs (Intel Xeon).", "Together these used 3.0 vCPU-hours."]}}